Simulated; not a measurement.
{"material": "amorphous SiO₂/largely crystalline HfO₂ with an oxide layer of 75% Pr and 25% Gd", "family": "dipole layers between amorphous silica and largely crystalline hafnia", "design": {"dopant": "Pr", "codopant": "Gd", "share": 25}, "added_cations_1e14_per_cm2": {"Gd": 1.81, "Pr": 5.44}, "method": "Learned potentials made this structure. NEP89 quenched the two films, and PET-MAD relaxed them, and then, with every mass set to 25 u, melted the middle of the stack at 5000 K, held it at 3200 K for 4.5 ps, cooled it to 1400 K in 9 ps and then to 100 K, and relaxed it. r²SCAN in VASP at 420 eV (PAW, Γ point, dipole correction) then relaxed it for up to 12 steps, towards 0.12 eV/Å. Atoms tagged 0 stayed where the potentials put them, and those tagged 2 moved as one body. A threshold shift is the vacuum step of a blank, which is the same stack with a layer of HfO₂, less this stack's. The learned potential is poor for open 4f shells, so it melted Y in place of Gd, and only the DFT relaxation tells the two apart. There Gd is trivalent, with its 4f electrons held in the core, so their levels are left out of the gap. The learned potential is poor for open 4f shells, so it melted La in place of Pr, and only the DFT relaxation tells the two apart. There Pr is trivalent, with its 4f electrons held in the core, so their levels are left out of the gap. Our DFT code has no PAW file of Eu, Gd or Yb with 4f in the core, so VASP calculated these cells. The undoped ones are our DFT code's.", "check_against_measurements": "This method missed its check: for six elements, differences between mean shifts were 0.32 V off, where 0.25 was allowed and predicting no change gives 0.44. That supports a large change's direction, and not its size. The other quantities are unchecked. Measured with Gd alone, in other stacks: about −0.35 V from a cap of unknown dose, though +0.11 V without the gate's silicon overlayer (Caraveo-Frescas et al., Applied Physics Letters, 2012). No measured shift was compared for Pr.", "limits": "There is no silicon channel, gate metal or fixed charge, and the layer was put at the interface by hand. The potentials have no explicit long-range electrostatics. PET-MAD's energies favour large dipoles more than r²SCAN's do, so it probably exaggerates differences between layers. The slab's free faces can set its gap. The melt's height is fixed by an assumed volume for each oxide, which the added thickness mostly repeats.", "note": "This is one small glass. Its step scatters from glass to glass by 0.6 to 1.2 V, depending on the layer, so only the mean of many is a prediction. A state's shares are of its weight inside VASP's PAW spheres, and another division would give other shares.", "caution": "Some of these results are doubtful; see the notes after them.", "zero_of_the_shifts": "The blank only adds HfO₂ to HfO₂, which should shift nothing, yet its vacuum step lies 0.26 ± 0.05 V from that of the stack with no layer, for an unknown cause. So the zero of these shifts is unsure by about that much, and those from the blank were mostly more negative than the measured ones.", "threshold_shift_of_all_cells_V": {"mean": -0.551, "standard_error": 0.065, "cells": 128, "mean_from_the_stack_with_no_layer": -0.287}, "r2SCAN": {"vacuum_step_hafnia_less_silica_eV": -0.072, "slab_gap_eV": 3.985, "highest_filled_state_shares": {"O": 0.95, "Si": 0.0, "Hf": 0.05, "Pr": 0.0, "Gd": 0.0}, "lowest_empty_state_shares": {"O": 0.28, "Si": 0.05, "Hf": 0.15, "Pr": 0.39, "Gd": 0.13}, "threshold_shift_V": -1.205, "largest_force_left_eV_per_angstrom": 0.077, "dopants": {"Gd": {"effective_coordination_number": 5.5, "oxygen_bond_angstrom": 2.336, "share_of_its_oxygens_on_Si": 0.7, "share_of_its_oxygens_on_Hf": 0.4}, "Pr": {"effective_coordination_number": 5.59, "oxygen_bond_angstrom": 2.405, "share_of_its_oxygens_on_Si": 0.4, "share_of_its_oxygens_on_Hf": 0.56}}, "Si_O_Si_bridges": 42, "oxygens_on_one_Si": 12, "O_O_bonds": 0}, "structure_from_the_learned_potentials": {"cell_angstrom": [10.5, 10.5, 30.0], "elements": "O O O O O O Si O Si Si Si O O O O O Si Si Si O O O O O O Si Si Si O O O Si O O O O Si O O O O Si O O O O Si Si O O Si Si O O Si O O O O O Si Si Si Si O O O Si O O O Si O O Hf O O Hf Hf Hf O O O Hf O O O O Hf O O O Hf O O Hf O O O O Hf O Hf O O Hf O O O O O O Hf Hf Hf O Hf Hf O O O Hf Hf O Hf O O O Hf O Hf O O O O O O O O Hf Hf O O Hf O O Pr O Pr Gd Gd Pr O Pr Pr O O O O O O O O Pr", "tags": "01000110010010111010110110011101111010000110111101110000110000011010101022221112112112212212212122211122122221112211111112221112121121212122221111111111111111111111", "positions_angstrom": [[2.609, 7.785, 8.531], [3.768, 2.09, 11.801], [5.663, 5.964, 8.748], [4.306, 8.141, 6.582], [8.296, 1.01, 6.419], [5.346, 1.492, 13.67], [8.884, 9.84, 12.433], [8.242, 5.737, 7.742], [5.286, 4.387, 8.681], [8.241, 1.994, 13.833], [10.488, 8.053, 6.696], [6.395, 3.799, 7.672], [4.148, 3.512, 16.016], [2.153, 3.563, 5.962], [5.148, 3.678, 10.146], [1.157, 9.794, 9.798], [0.485, 5.984, 11.308], [8.825, 5.439, 6.256], [1.271, 8.234, 9.329], [3.838, 4.085, 8.019], [3.971, 1.528, 9.26], [1.466, 5.785, 12.608], [0.274, 1.742, 6.252], [8.008, 0.412, 13.294], [3.81, 10.009, 12.67], [6.728, 1.001, 6.749], [0.624, 3.317, 6.496], [3.48, 8.842, 13.754], [7.829, 6.923, 9.989], [9.382, 10.467, 11.002], [6.477, 1.127, 8.377], [5.281, 0.553, 9.354], [7.336, 2.545, 15.166], [5.606, 0.464, 10.973], [2.44, 3.588, 10.082], [6.797, 8.0, 7.766], [0.898, 3.437, 9.64], [1.538, 8.068, 6.178], [9.853, 0.628, 8.447], [2.889, 5.972, 6.507], [6.051, 10.086, 6.325], [3.075, 5.819, 13.08], [0.483, 1.97, 10.215], [4.785, 4.361, 5.602], [3.668, 7.372, 12.993], [0.187, 4.674, 10.434], [4.188, 5.114, 15.683], [10.477, 0.446, 9.909], [9.567, 6.902, 5.958], [9.659, 1.947, 14.632], [4.696, 0.845, 12.345], [8.033, 6.958, 11.573], [9.976, 4.324, 5.927], [4.895, 9.647, 8.647], [7.15, 6.618, 8.56], [6.222, 2.207, 5.765], [7.857, 8.509, 12.139], [9.565, 6.473, 11.968], [7.487, 4.775, 5.493], [0.604, 3.731, 8.051], [3.409, 4.463, 6.485], [5.507, 8.925, 7.328], [6.265, 3.812, 6.051], [3.772, 2.743, 10.329], [1.15, 7.258, 10.6], [0.049, 7.833, 8.348], [5.492, 4.775, 18.886], [2.859, 7.511, 6.947], [7.876, 3.011, 12.656], [9.984, 9.557, 6.347], [2.06, 8.804, 14.49], [9.77, 0.587, 6.84], [8.901, 3.64, 22.493], [1.908, 8.891, 22.5], [7.151, 10.304, 22.978], [3.651, 1.245, 24.507], [0.189, 4.749, 20.722], [3.71, 0.791, 19.099], [1.902, 3.472, 20.352], [5.403, 2.392, 24.081], [0.409, 7.892, 16.572], [5.394, 10.024, 18.876], [3.656, 8.936, 24.458], [0.163, 0.8, 19.215], [7.397, 0.713, 17.026], [1.904, 6.169, 22.69], [7.154, 6.495, 24.502], [0.137, 7.534, 20.282], [7.152, 5.054, 22.977], [1.903, 3.641, 22.496], [1.908, 9.949, 18.845], [5.406, 3.638, 22.494], [3.652, 10.304, 22.981], [7.182, 7.489, 20.745], [8.902, 8.888, 22.496], [7.098, 6.095, 19.278], [0.154, 6.495, 24.504], [5.401, 0.917, 22.692], [7.153, 1.246, 24.503], [5.466, 7.303, 18.819], [9.057, 2.254, 16.585], [3.683, 7.473, 20.626], [8.902, 2.392, 24.078], [3.654, 3.686, 24.452], [0.14, 2.268, 20.587], [1.905, 7.64, 24.082], [1.903, 0.918, 22.692], [0.152, 1.246, 24.505], [3.655, 6.493, 24.503], [3.64, 4.793, 20.8], [8.628, 4.798, 18.82], [2.183, 4.578, 18.622], [0.153, 10.305, 22.981], [3.653, 5.054, 22.976], [8.914, 8.586, 20.406], [8.534, 7.474, 18.528], [5.411, 3.398, 20.345], [3.78, 6.033, 19.06], [7.143, 4.8, 20.892], [8.928, 10.054, 18.997], [8.335, 7.707, 15.128], [5.404, 7.641, 24.078], [1.903, 2.391, 24.08], [0.152, 8.937, 24.456], [5.399, 8.649, 20.392], [3.538, 0.75, 16.951], [10.452, 0.837, 17.05], [8.903, 0.916, 22.69], [1.921, 8.56, 20.371], [5.401, 8.889, 22.493], [7.11, 0.816, 19.143], [7.123, 10.04, 20.816], [5.404, 6.166, 22.688], [1.881, 1.982, 18.806], [7.15, 8.937, 24.453], [3.649, 10.028, 20.798], [7.153, 3.688, 24.454], [5.429, 2.027, 18.606], [0.15, 3.688, 24.451], [0.153, 5.056, 22.978], [8.904, 7.641, 24.081], [8.904, 6.168, 22.69], [0.194, 10.016, 20.853], [8.918, 3.493, 20.35], [2.876, 5.432, 14.668], [3.938, 6.148, 16.883], [0.138, 6.009, 18.393], [7.139, 2.291, 20.553], [2.686, 8.771, 16.819], [5.995, 4.017, 12.971], [5.46, 1.609, 16.095], [1.904, 2.754, 16.672], [5.542, 5.37, 14.782], [0.114, 7.396, 14.334], [6.363, 7.518, 14.215], [8.892, 2.096, 18.746], [4.055, 4.85, 12.336], [6.98, 6.058, 12.389], [10.348, 3.756, 16.782], [4.59, 8.903, 14.951], [2.219, 7.341, 18.631], [10.097, 9.246, 13.265], [3.689, 2.271, 20.515], [8.928, 9.178, 16.817]]}, "structure_after_r2SCAN": {"cell_angstrom": [10.5, 10.5, 30.0], "elements": "O O O O O O Si O Si Si Si O O O O O Si Si Si O O O O O O Si Si Si O O O Si O O O O Si O O O O Si O O O O Si Si O O Si Si O O Si O O O O O Si Si Si Si O O O Si O O O Si O O Hf O O Hf Hf Hf O O O Hf O O O O Hf O O O Hf O O Hf O O O O Hf O Hf O O Hf O O O O O O Hf Hf Hf O Hf Hf O O O Hf Hf O Hf O O O Hf O Hf O O O O O O O O Hf Hf O O Hf O O Pr O Pr Gd Gd Pr O Pr Pr O O O O O O O O Pr", "tags": "01000110010010111010110110011101111010000110111101110000110000011010101022221112112112212212212122211122122221112211111112221112121121212122221111111111111111111111", "positions_angstrom": [[2.609, 7.785, 8.531], [3.673, 1.982, 11.725], [5.663, 5.964, 8.748], [4.306, 8.141, 6.582], [8.296, 1.01, 6.419], [5.402, 1.543, 13.534], [8.934, 9.815, 12.443], [8.242, 5.737, 7.742], [5.286, 4.387, 8.681], [8.37, 2.017, 13.632], [10.488, 8.053, 6.696], [6.395, 3.799, 7.672], [4.281, 3.575, 15.909], [2.153, 3.563, 5.962], [5.155, 3.637, 10.12], [1.176, 9.804, 9.774], [0.525, 5.971, 11.284], [8.825, 5.439, 6.256], [1.276, 8.243, 9.328], [3.838, 4.085, 8.019], [3.959, 1.536, 9.2], [1.546, 5.744, 12.546], [0.274, 1.742, 6.252], [8.038, 0.409, 13.248], [3.906, 9.955, 12.558], [6.728, 1.001, 6.749], [0.624, 3.317, 6.496], [3.619, 8.73, 13.576], [7.849, 6.918, 9.98], [9.429, 10.425, 11.003], [6.477, 1.127, 8.377], [5.268, 0.568, 9.326], [7.478, 2.701, 14.91], [5.643, 0.505, 10.915], [2.441, 3.603, 10.058], [6.797, 8.0, 7.766], [0.898, 3.434, 9.636], [1.538, 8.068, 6.178], [9.853, 0.628, 8.447], [2.889, 5.972, 6.507], [6.051, 10.086, 6.325], [3.177, 5.753, 12.974], [0.489, 1.97, 10.208], [4.785, 4.361, 5.602], [3.805, 7.28, 12.793], [0.185, 4.682, 10.405], [4.312, 5.17, 15.574], [10.489, 0.447, 9.907], [9.567, 6.902, 5.958], [9.801, 1.966, 14.392], [4.713, 0.836, 12.266], [8.085, 6.945, 11.564], [9.976, 4.324, 5.927], [4.895, 9.647, 8.647], [7.15, 6.618, 8.56], [6.222, 2.207, 5.765], [7.91, 8.489, 12.139], [9.621, 6.473, 11.963], [7.487, 4.775, 5.493], [0.604, 3.731, 8.051], [3.409, 4.463, 6.485], [5.507, 8.925, 7.328], [6.265, 3.812, 6.051], [3.757, 2.731, 10.308], [1.165, 7.266, 10.593], [0.049, 7.833, 8.348], [5.729, 4.855, 18.619], [2.859, 7.511, 6.947], [7.999, 2.95, 12.39], [9.984, 9.557, 6.347], [2.194, 8.691, 14.297], [9.77, 0.587, 6.84], [9.148, 3.71, 22.194], [2.155, 8.961, 22.2], [7.399, 10.374, 22.679], [3.899, 1.315, 24.208], [0.433, 4.824, 20.43], [3.93, 0.85, 18.86], [2.135, 3.544, 20.08], [5.65, 2.462, 23.782], [0.63, 7.929, 16.421], [5.629, 10.1, 18.606], [3.904, 9.006, 24.159], [0.396, 0.879, 18.962], [7.651, 0.774, 16.755], [2.152, 6.239, 22.391], [7.401, 6.565, 24.203], [0.358, 7.628, 20.026], [7.4, 5.124, 22.677], [2.151, 3.711, 22.196], [2.128, 10.014, 18.585], [5.654, 3.708, 22.195], [3.9, 10.374, 22.682], [7.416, 7.561, 20.474], [9.15, 8.959, 22.197], [7.34, 6.179, 19.008], [0.402, 6.565, 24.205], [5.649, 0.987, 22.393], [7.401, 1.316, 24.203], [5.697, 7.373, 18.564], [9.278, 2.363, 16.337], [3.937, 7.556, 20.377], [9.15, 2.462, 23.778], [3.902, 3.756, 24.153], [0.355, 2.349, 20.309], [2.153, 7.71, 23.783], [2.151, 0.988, 22.392], [0.4, 1.316, 24.206], [3.902, 6.563, 24.204], [3.875, 4.859, 20.519], [8.86, 4.88, 18.551], [2.398, 4.636, 18.348], [0.401, 10.376, 22.681], [3.901, 5.124, 22.677], [9.135, 8.666, 20.124], [8.758, 7.581, 18.272], [5.655, 3.469, 20.064], [4.011, 6.116, 18.84], [7.386, 4.87, 20.601], [9.178, 10.148, 18.732], [8.535, 7.608, 15.099], [5.651, 7.711, 23.779], [2.151, 2.462, 23.781], [0.4, 9.007, 24.156], [5.64, 8.718, 20.117], [3.709, 0.757, 16.722], [10.709, 0.978, 16.793], [9.15, 0.986, 22.391], [2.15, 8.634, 20.111], [5.649, 8.959, 22.194], [7.358, 0.884, 18.875], [7.373, 10.11, 20.521], [5.651, 6.236, 22.388], [2.119, 2.034, 18.6], [7.398, 9.007, 24.153], [3.884, 10.1, 20.516], [7.401, 3.758, 24.155], [5.664, 2.086, 18.331], [0.398, 3.758, 24.152], [0.4, 5.126, 22.678], [9.151, 7.711, 23.782], [9.152, 6.238, 22.391], [0.439, 10.099, 20.571], [9.148, 3.575, 20.068], [2.979, 5.458, 14.582], [4.107, 6.284, 16.704], [0.37, 6.102, 18.193], [7.378, 2.364, 20.257], [2.887, 8.796, 16.607], [6.127, 3.938, 12.96], [5.64, 1.645, 15.958], [2.093, 2.802, 16.481], [5.678, 5.383, 14.702], [0.254, 7.332, 14.246], [6.535, 7.464, 14.223], [9.118, 2.182, 18.466], [4.106, 4.689, 12.294], [7.054, 6.036, 12.384], [10.548, 3.86, 16.472], [4.724, 8.82, 14.779], [2.446, 7.4, 18.436], [10.13, 9.258, 13.321], [3.943, 2.351, 20.233], [9.204, 9.28, 16.572]]}, "notes_on_the_results": {"known_limit": "Where our DFT code holds a lanthanide's 4f shell in the core, it uses pslibrary's PAW files with an added f projector. That projector was set by agreement with VASP, so a repeat in VASP isn't wholly independent. "}, "run_times": ["melt and quench of 2 cells with the learned potential PET-MAD, 64 runs (164 atoms): 1,934 to 5,823 s each on 4 vCPUs (AMD EPYC, Intel Xeon).", "r²SCAN relaxation in VASP, 128 runs (164 atoms): 898 to 4,539 s each on 16 vCPUs (AMD EPYC, Intel Xeon).", "HSE06 single point in VASP, 4 runs (164 atoms): 1,324 to 2,390 s each on 16 vCPUs (AMD EPYC, Intel Xeon)."]}